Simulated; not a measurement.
{"formula": "CaZn3O4", "space_group": "Cm", "property": "point defect", "of": {"defect": "Li on Zn's site", "site": ["Zn", "2a", 0.2402, 0, 0.8913]}, "method": {"name": "HSE06 supercell at one k-point, with the atoms held where r²SCAN left them after a search in PBEsol, and corrected for its size", "program": "VASP 6.6.1, with our DFT code for the band gap and the permittivities, and pydefect 0.10.1 for the correction", "known_error": "Only two deep acceptors' levels were checked, which were 0.06 and 0.13 eV deeper than measured; it binds localised holes less deeply than our study in r²SCAN, by up to 2 eV in the widest gaps."}, "notes": ["Charges from +1 to −1 were calculated, in a supercell of 72 atoms whose images lie 10.1 Å apart. There, at one mean-value k-point, away from Γ, VASP relaxed twelve defect structures with PBEsol, and then, with r²SCAN, the best at each charge that the defect held. A relaxation stops, often at its first step in the second functional, once it is predicted to gain under 4 meV more in the first or 8 meV in the second, and that gain is counted. One that runs out of steps may have up to 50 meV left. The size correction (after Kumagai and Oba) uses a static permittivity of 8.8 to 9.5 by axis. Of three sites it is on the one that is lowest at a charge of −1, by 0.03 and 0.12 eV in PBEsol. Its other charges were started only there, and on another site its levels may differ.", "This Li has no valence electron left to give once the defect's charge is −1, so at +1 the further holes are on the host's atoms. Only the nearest neighbours are listed, so longer bonds may be left out.", "The remaining notes are on the crystal's structure and ground state.", "The gap of an oxide of Zn, Cd, In or tetravalent Sn in r²SCAN is often half the real one."], "caution": "Some of these results are doubtful; see the notes after them.", "values": {"host_band_gap_eV": 3.02, "stable_charges": [1, -1], "further_charges_may_be_stable": true, "transition_levels": [{"charges": "+1/-1", "above_valence_band_eV": 0.73, "below_conduction_band_eV": 2.29}]}, "structure": {"cell": {"a": 12.103, "b": 3.374, "c": 5.784, "beta": 117.89}, "sites": [["Ca", "2a", 0, 0, 0], ["Zn", "2a", 0.2402, 0, 0.8913], ["Zn", "2a", 0.5006, 0, 0.4877], ["Zn", "2a", 0.7557, 0, 0.4133], ["O", "2a", 0.0552, 0, 0.6887], ["O", "2a", 0.3087, 0, 0.2922], ["O", "2a", 0.5742, 0, 0.2545], ["O", "2a", 0.7935, 0, 0.7895]], "relaxed_in": "r²SCAN", "starting_structure": "a calculated one from the Alexandria database"}, "ground_state": {"method": "r²SCAN", "program": "our DFT code", "energy_above_hull_meV_per_atom": 100, "magnetic_order": "none"}, "notes_on_the_results": {"notes": ["VASP then ran HSE06 on three of the defect's structures and on the perfect cell, with the atoms held. Those are the states that were stable in r²SCAN or might become so, and the hybrid hasn't tested any other charge. The valence-band top is the perfect cell's highest level, moved by r²SCAN's step from its k-point to the true top, and the gap of 3.0 eV is HSE06's by our DFT code.", "As the Fermi level rises through the gap, the defect's charge goes from +1 to −1. (+1/−1) lies 0.73 eV above the valence-band top and 2.29 eV below the conduction-band bottom. It takes more than one electron at once, but there the charge 0 lies 0.04 eV higher, so near that a negative U isn't shown.", "Counting from the valence-band top, the study from r²SCAN's energies, in the same gap, has (+1/0) unsettled at 0.43 eV; (0/−1) at 0.92 eV. That study's energy at a charge of 0 isn't plain r²SCAN's, whose self-interaction tends to spread a carrier. The trapped hole's energy is taken from its orbital, as calculated in the same structure without that carrier.", "At a charge of −1, it has 4 O at 2.00 to 2.29 Å, where Zn had 4 O at 1.98 to 2.07 Å. At a charge of +1, it has 4 O at 1.88 to 2.08 Å, where Zn had 4 O at 1.98 to 2.07 Å, and lies 0.5 Å off the site, and one O atom has moved 1.2 Å off its site, and two O have formed a bond of 1.50 Å.", "At a charge of +1, HSE06 leaves a force of 0.9 eV/Å, net of any in the perfect cell, on an atom, so that state might gain up to some tenths of an eV by relaxing. With self-interaction taken out, the study in r²SCAN traps a hole 0.92 eV from the valence-band top, at a charge of 0. Methods can differ by half an eV or more on such a carrier, even on one structure.", "HSE06 often makes so wide a gap too narrow, by a few tenths of an eV or, in the widest, by over 2 eV, so levels may lie further from one edge or both than is given, and one just inside the true gap may be missed.", "The remaining notes are on the crystal's structure and ground state.", "Learned potentials relaxed some other structures of this formula and put them higher, and DFT didn't calculate them, so one may still be lower."]}, "run_times": {"this_property": ["Our DFT code, r²SCAN single point (8 atoms, 96 k-points): 8 s on 4 vCPUs (AMD EPYC).", "Our DFT code, HSE06 single point with band energies (8 atoms, 108 k-points, bands at 1 k-point): 39 s on 16 vCPUs (AMD EPYC).", "Our DFT code, r²SCAN single point with band energies (8 atoms, 225 k-points, bands at 4 k-points): 11 s on 4 vCPUs (AMD EPYC).", "Our DFT code, r²SCAN DFPT Γ-point phonons, permittivity and Born charges with their ground state (8 atoms, 135 k-points, further k-points of its own for the field's response): 37 s on 16 vCPUs (AMD EPYC).", "pydefect, finite-size charge corrections, 19 runs: 2 to 3 s each on 4 vCPUs (Intel Xeon), summing to 39 s.", "Its runs, timed or not, include those on the perfect crystal, and the semilocal search for the defect's structures."]}}